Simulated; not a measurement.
{"compound": "Pd(C10H5F7NO)2", "formula": "C20H10F14N2O2Pd", "g_per_mol": 682.7, "ligands_with_charges_guessed_from_their_bond_lengths": {"C10H5F7NO": "[O-]C(=Cc1ccccn1)C(F)(F)C(F)(F)C(F)(F)F, bound by 1 N and 1 O"}, "crystal": "The start is a measured structure (at 293 K, Lisa Brückmann et al., 2012, doi:10.1021/ic201996r; COD 4327865). As it's used here, it's in P2_1/c and is made of molecules, with 2 C20H10F14N2O2Pd in a primitive cell.", "method": "Plane-wave PAW DFT in VASP 6.6.1, at 520 eV, without spin–orbit coupling. rev-vdW-DF2 relaxed the crystal, with its cell and in its starting symmetry unless a mode at Γ proved clearly unstable, and the free molecule. r²SCAN-D4, r²SCAN+rVV10 and, in all but the dearest crystals, PBE0-D4 are single points on those structures. The compound is taken to stay this crystal and to evaporate whole: melting, other crystal forms, the loss of a ligand and decomposition weren't calculated, so a value doesn't show that it can be sublimed. Each molecule is in a cube that keeps it over 9 Å from its images, with a dipole correction. The crystal's k-mesh is 3×1×1 for its energies, in a primitive cell of 5.8×14.2×14.4 Å. PBE0's exact exchange is cut off at 7 Å in both phases. No larger or smaller molecule was tried in the vapour. Every method shares rev-vdW-DF2's harmonic vibrations. The crystal has no thermal expansion or disorder, which overstates the entropy of sublimation and the pressure. The gas is ideal, with one conformer and any mirror image. Above its melting point the real pressure is the liquid's, which is lower. The vibrations come from finite differences, of 0.007 Å in the gas and 0.007 Å in the crystal, in a cell of 196 atoms at one k-point, with Phonopy and no dipole–dipole correction. Imaginary modes count as real, and none as under 8 cm⁻¹. By our own approximation, each group that can turn has a weak further spring, so that its entropy tends to a free rotor's and doesn't grow without limit.", "known_errors": ["In a check against measurements, rev-vdW-DF2 met our marks for enthalpies and temperatures, but missed our mark for changes between like compounds. They're mostly halides, carbonyls, cyclopentadienyls and β-diketonates, with no amide or alkoxide. Some vibrations, single points and gases' shapes were redone after its first scores.", "On 69 measured crystals the enthalpy's mean error was 13% in rev-vdW-DF2, 13% in r²SCAN-D4, 19% in r²SCAN+rVV10 and 11% in PBE0-D4, with biases of +8%, +3%, +17% and +3%. Part of that is the measurements', as two of one compound differ by 13% on average, in the 39 that have several. In rev-vdW-DF2 the change between 92 like pairs was off by 14 kJ/mol (81% of its mean size), with the right sign in 40 of the 53 changes of 10 kJ/mol or more.", "On 29, the kelvins at which a measured pressure is reached were off by 8%, 12%, 8% and 12%, in that order of methods, and the pressures by a mean 1.0, 1.6, 1.0 and 1.7 powers of ten. For the 16 metal-organics, hypothetical packings included, log10 of the calculated pressure over the measured one averaged +1.2, +1.9, +0.1 and +2.4, and 9 M(acac)3's entropies of sublimation were 12 to 20% too high, which r²SCAN+rVV10's high enthalpies offset.", "Hypothetical packings were off by 24% in 25 enthalpies and 15% in 6 temperatures, in rev-vdW-DF2. The worst temperature, ZrBr4's, was off by -44%.", "A second DFT program, our DFT code, repeated 44 early crystals' static energies on the same structures. It differed by a mean 1.5% in r²SCAN+rVV10, but was always lower in rev-vdW-DF2: by 4 to 7% for compounds with carbon, and by up to 18% for halides.", "In small crystals, 680 eV (six tested) or finer grids (five) moved the static energies by 0.6% at most. Another 3 Å on the least vacuum and the mesh's least repeat (eleven) moved them by up to 0.3%, or 2% in SbI3. A larger cell for the vibrations moved six crystals' entropies by up to 1.6%, and their lowest optical modes by up to 7%, but in 39 whose first cell had forces of over 0.04 eV/Å it moved the entropy by up to 6%, and in 17 of those a low mode by 10 to 58%. ", "For a random 30 early molecules of over 35 atoms, a longer search of the gas's shapes, from another seed, gained at most 0.6 kJ/mol (0.3% of the static energy). "], "spin": {"net_unpaired_electrons": "0", "about": "No other spin of the crystal's own molecule was calculated."}, "sublimation": [{"change": "Pd(C10H5F7NO)2, crystal → Pd(C10H5F7NO)2, gas", "static_energy_kJ_per_mol": {"rev-vdW-DF2": 161.7, "r²SCAN-D4": 157.7, "r²SCAN+rVV10": 185.7, "PBE0-D4": 150.5, "range": "35.2 kJ/mol, 21% of their mean size"}, "enthalpy_at_298_K_kJ_per_mol": {"rev-vdW-DF2": 157.8, "r²SCAN-D4": 153.8, "r²SCAN+rVV10": 181.8, "PBE0-D4": 146.5, "range": "35.3 kJ/mol, 22% of their mean size"}, "entropy_at_298_K_and_1_bar_J_per_mol_K": 266, "zero_point_change_kJ_per_mol": -2.5}], "vapour_pressure_over_the_crystal": {"°C": [25, 175, 225, 275], "log10_Pa": {"r²SCAN-D4": [-8.1, 0.9, 2.7, 4.1], "r²SCAN+rVV10": [-13.0, -2.4, -0.3, 1.4], "PBE0-D4": [-6.8, 1.7, 3.4, 4.8]}, "K_at_which_it_is_133_Pa_(1_Torr)": {"rev-vdW-DF2": 495, "r²SCAN-D4": 482, "r²SCAN+rVV10": 572, "PBE0-D4": 459, "range": "113 K, 23% of their mean size"}}, "parts_of_the_first_static_energy_kJ_per_mol": {"parting_the_rigid_molecules_in_rev-vdW-DF2": 175.0, "their_relaxing_in_the_gas_in_rev-vdW-DF2": -13.3, "the_D4_term_of_r²SCAN-D4": 101.5, "the_D4_term_of_PBE0-D4": 171.7}, "in_rev-vdW-DF2": {"mean_bonds_Å": {"measured": {"Pd–O": 1.981, "Pd–N": 2.027}, "relaxed_crystal": {"Pd–O": 2.0, "Pd–N": 2.045}, "gas": {"Pd–O": 1.991, "Pd–N": 2.05}}, "crystal": {"density_g_per_cm3": 2.12, "short_contacts_between_molecules_Å": {"F···H": 2.42, "C···H": 2.76, "N···C": 3.28, "Pd···C": 3.45}, "lowest_optical_modes_at_Γ_cm-1": "23 24 29 29 30 34 38 39 40 43 44 44", "space_group": "P2_1/c", "hall_symbol": "-P 2ybc", "cell_Å_and_degrees": [14.235, 5.793, 14.397, 90.0, 115.713, 90.0], "fractional_sites": "Pd 0.5000 0.0000 0.0000; F 0.9991 0.4613 0.1072; F 0.0396 0.8132 0.0807; F 0.0186 0.7348 0.2197; F 0.8191 0.7388 0.1970; F 0.8064 0.4158 0.1087; F 0.8576 0.9862 0.0543; F 0.8346 0.6720 0.9583; O 0.6496 0.9128 0.0471; N 0.4515 0.7639 0.8828; C 0.3670 0.4269 0.7301; C 0.3119 0.6303 0.7249; C 0.4653 0.3997 0.8101; C 0.6148 0.5417 0.9628; C 0.3564 0.7921 0.8028; C 0.5094 0.5725 0.8863; C 0.6750 0.7050 0.0313; C 0.9832 0.6872 0.1184; C 0.7899 0.6503 0.0994; C 0.8656 0.7513 0.0574; H 0.3338 0.2927 0.6716; H 0.2346 0.6619 0.6629; H 0.5119 0.2461 0.8157; H 0.6506 0.3757 0.9620; H 0.3146 0.9482 0.8049"}, "gas": {"Pd(C10H5F7NO)2": {"search": "The learned potential OrbMol-v2 relaxed 48 shaken starts, with any groups turned, and no other isomer tried. DFT relaxed the shape that it has in the crystal's start, and the potential's lowest. The second ended lower, by 8.8 kJ/mol.", "ligand_atoms_at_bonding_distance": "Pd has 2 N and 2 O", "dipole_D": 1.95, "symmetry_within_0.3_Å": {"symmetry_number": 2, "is_chiral": true}, "lowest_modes_cm-1": "9 12 18 31 34 40 44 56 62 65 78 91", "structure_Å": "Pd -0.197 -1.063 0.004; F 0.603 0.733 4.098; F 1.674 2.644 3.958; F 1.050 1.611 2.128; F -0.406 1.867 -2.139; F -0.622 3.042 -3.977; F -0.306 0.873 -4.103; F 2.271 -1.543 3.834; F 4.240 -1.156 2.889; F -4.376 0.420 -2.887; F -2.677 -0.652 -3.827; F 3.724 1.423 2.552; F 3.393 0.736 4.637; F -2.910 1.871 -4.646; F -2.970 2.645 -2.566; O 0.997 -1.216 1.590; O -1.368 -0.789 -1.583; N 1.348 -1.362 -1.310; N -1.745 -0.780 1.317; C 3.337 -1.703 -3.246; C -3.721 -0.374 3.253; C 1.988 -1.877 -3.573; C -2.524 -1.017 3.583; C 3.666 -1.390 -1.942; C -3.918 0.027 1.947; C 3.080 -0.995 0.398; C -3.233 0.171 -0.395; C 1.037 -1.695 -2.584; C -1.572 -1.195 2.594; C 2.665 -1.240 -0.953; C -2.931 -0.198 0.957; C 2.283 -1.032 1.506; C -2.503 -0.156 -1.502; C 1.519 1.427 3.383; C -0.912 1.854 -3.394; C 2.911 -0.791 2.878; C -3.004 0.285 -2.876; C 2.893 0.695 3.364; C -2.457 1.663 -3.372; H 4.117 -1.819 -4.000; H -4.490 -0.198 4.007; H 1.667 -2.135 -4.582; H -2.316 -1.367 4.593; H 4.707 -1.270 -1.639; H -4.847 0.510 1.641; H 4.147 -0.840 0.552; H -4.173 0.697 -0.551; H -0.025 -1.782 -2.802; H -0.611 -1.655 2.813"}}}, "doubts": ["Some of these results are doubtful; see the notes after them."], "notes_on_the_results": {"doubts": ["Free Pd(C10H5F7NO)2 has 2 modes under 15 cm⁻¹ in size. Unless it's only a group's turning, such a mode swings too far in the harmonic model, and each may overstate the pressure two to four times."]}, "run_times": ["r²SCAN single point on a molecule, to choose its spin, in VASP (49 atoms): 158 s on 16 vCPUs (AMD EPYC).", "rev-vdW-DF2 relaxation of a crystal and its cell in VASP (98 atoms): 1,995 s on 16 vCPUs (Intel Xeon).", "rev-vdW-DF2 force constants of a crystal by finite differences in VASP, 5 runs (196 atoms): 5,721 to 8,455 s each on 16 vCPUs (AMD EPYC, Intel Xeon).", "phonons and free energies from the force constants, in Phonopy (98 atoms): 6 s on 4 vCPUs (Intel Xeon).", "single points on a crystal, up to r²SCAN+rVV10, in VASP (98 atoms): 623 s on 16 vCPUs (AMD EPYC).", "single points on a crystal, up to PBE0, in VASP (98 atoms): 3,300 s on 16 vCPUs (AMD EPYC).", "rev-vdW-DF2 single point on a molecule in its crystal's shape, in VASP (49 atoms): 216 s on 16 vCPUs (Intel Xeon).", "a search of a molecule's shapes, with the learned potential OrbMol-v2 (49 atoms): 230 s on 8 vCPUs (AMD EPYC).", "rev-vdW-DF2 relaxation of a molecule in VASP, 2 runs (49 atoms): 2,357 to 2,565 s each on 16 vCPUs (AMD EPYC).", "rev-vdW-DF2 force constants of a molecule by finite differences in VASP, 4 runs (49 atoms): 3,396 to 5,094 s each on 16 vCPUs (AMD EPYC, Intel Xeon).", "single points on a molecule, up to r²SCAN+rVV10, in VASP (49 atoms): 908 s on 16 vCPUs (AMD EPYC).", "single points on a molecule, up to PBE0, in VASP (49 atoms): 1,666 s on 16 vCPUs (AMD EPYC)."]}